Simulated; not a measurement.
{"formula": "Mg3Pd12Sn", "space_group": "P4/mmm", "property": "Bader charges", "method": {"name": "r²SCAN, with Bader's analysis of the density", "program": "our DFT code", "known_error": "In our tests on over 100 crystals, our DFT code's and VASP's mean charges of an element differed by 0.01 e in the median, and by about 0.3 e at most, in perchlorates, where our DFT code's match a calculation with all the electrons."}, "notes": ["Sites are numbered by element in the order of the structure's list, and are given only where an element's atoms differ by 0.05 e or more.", "A Bader charge is not an oxidation state: in a salt it's usually smaller, and in an alloy it also counts how the atoms share the space.", "Our own script averages the atoms' charges, and gives any maximum of the density on a bond between two like atoms of a non-metal or metalloid to those atoms.", "Electrons between the atoms, as in an electride, count as an atom's unless the density has a maximum there.", "The values leave out spin–orbit coupling."], "structure": {"cell": {"a": 3.965, "c": 15.679}, "sites": [["Mg", "1a", 0, 0, 0], ["Mg", "2g", 0, 0, 0.2479], ["Pd", "1c", 0.5, 0.5, 0], ["Pd", "1d", 0.5, 0.5, 0.5], ["Pd", "2h", 0.5, 0.5, 0.2469], ["Pd", "4i", 0, 0.5, 0.1235], ["Pd", "4i", 0, 0.5, 0.3724], ["Sn", "1b", 0, 0, 0.5]], "relaxed_in": "r²SCAN", "starting_structure": "a calculated one from the Alexandria database"}, "values": {"mean_charges_e": {"Mg": 1.62, "Pd": -0.48, "Sn": 0.9}, "charges_of_unlike_sites_e": {"Pd1": -0.51, "Pd2": -0.3, "Pd3": -0.53, "Pd4": -0.55, "Pd5": -0.42}, "mean_basin_volumes_Å3": {"Mg": 5.4, "Pd": 17.9, "Sn": 15.2}}, "ground_state": {"method": "r²SCAN", "program": "our DFT code", "energy_above_hull_meV_per_atom": 12, "magnetic_order": "none"}, "run_times": {"this_property": ["Our DFT code, r²SCAN single point with Bader charges (16 atoms, 864 k-points): 14 s on 16 vCPUs (AMD EPYC)."]}}